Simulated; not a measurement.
{"material": "amorphous AlLaO₃ on GaN", "family": "amorphous insulators on GaN and silicon carbide", "design": {"channel": "GaN", "host": "Al", "guest": "La", "share": 0.5, "nitrogen": 0}, "what": "one cell of amorphous AlLaO₃", "formula": "Al21La21O63", "method": "Quenched from the melt with the learned potential PET-MAD, which also gave the vibrations, and relaxed with its cell in r²SCAN (our DFT code). The gap with vibrations is from one snapshot, so its difference from the gap at rest is noisy. A gap is at Γ. It passes over one filled level for every 20 anions, and up to as many empty ones that are spread over fewer than ten atoms. The optical permittivity is from r²SCAN in VASP.", "check_against_measurements": {"summary": "Barriers for holes were compared with 18 photoemission values from three groups, mostly of simple oxides on GaN. A change of insulator within one group's values was 0.63 eV off, against 1.03 eV for predicting no change, but among the metal oxides alone it was hardly better than predicting no change. Barriers for electrons failed the same check (1.6 eV off, no better than no change), and oxynitrides, the interface's own dipole and the other properties are unchecked.", "properties": {"barrier for holes": {"bar": "missed, with an error in a change of 0.63 eV, where 0.5 was allowed and predicting no change gives 1.03", "least_change_taken_as_resolved": "0.65 eV"}}, "failed": {"barrier for electrons": "an error in a change of 1.63 eV, against a bar of 0.50 and 1.60 for predicting no change"}}, "known_limit": "Against 12 measured cases on GaN and SiC, ten of this method's conduction edges were within about 0.8 eV, as often high as low. MgO's was about 3 eV too low, and that of an oxide of Al and Ti 1.5 eV too high. So a change in the barrier for electrons between insulators was no better than predicting none.", "caveats": ["By our own rule, a cell is partly crystallised if its cations' strongest Bragg peak is over half a perfect crystal's. Glassy ones have 0.15 to 0.4 of it, and some lie between.", "The hybrid's gaps of these glasses can miss those of real films by about 2 eV either way. Silica's is 9.9 eV against a measured 8.9 (Afanas'ev and Stesmans, 2000), and MgO's barriers on GaN are 2.3 eV for holes and 0.1 for electrons, against a measured 1.2 and 2.8 (Supardan and colleagues, 2019)."], "quench_ps": 13.8, "partly_crystallised": false, "density_g_cm3": 4.548, "optical_permittivity_zz": 3.309, "gap_ev": {"r2scan": 4.181, "hse06": 5.214, "dielectric_dependent_pbe0": 6.419, "dielectric_dependent_pbe0_with_vibrations": 6.128}, "cations": {"Al": {"anions_around": 4.0, "median_bond_angstrom": 1.769}, "La": {"anions_around": 6.381, "median_bond_angstrom": 2.48}}, "largest_force_left_ev_angstrom": 0.027, "structure_from_learned_potential": {"lattice_angstrom": [[11.769, 0.0, 0.0], [0.0, 11.769, 0.0], [0.0, 0.0, 11.769]], "sites_fractional": [["O", 0.5381, 0.4211, 0.8915], ["Al", 0.0869, 0.7463, 0.3027], ["La", 0.6273, 0.6845, 0.2011], ["La", 0.3375, 0.705, 0.0844], ["Al", 0.2653, 0.1292, 0.8641], ["Al", 0.8787, 0.2157, 0.0464], ["O", 0.0521, 0.9625, 0.1414], ["O", 0.5011, 0.3747, 0.1165], ["O", 0.5181, 0.6124, 0.025], ["O", 0.1519, 0.1579, 0.7669], ["O", 0.5312, 0.0507, 0.005], ["O", 0.0701, 0.6741, 0.434], ["La", 0.025, 0.8442, 0.5568], ["La", 0.6868, 0.7979, 0.6265], ["O", 0.2397, 0.1085, 0.3957], ["La", 0.2307, 0.0854, 0.5903], ["Al", 0.793, 0.8286, 0.3747], ["La", 0.4601, 0.3084, 0.7429], ["Al", 0.9013, 0.6322, 0.7273], ["Al", 0.7861, 0.7827, 0.9444], ["O", 0.0248, 0.9099, 0.7493], ["O", 0.3816, 0.6912, 0.5394], ["O", 0.5756, 0.0739, 0.4266], ["O", 0.5769, 0.957, 0.229], ["O", 0.3311, 0.2801, 0.5831], ["Al", 0.4629, 0.4744, 0.0129], ["La", 0.3278, 0.5666, 0.3689], ["O", 0.044, 0.041, 0.5297], ["O", 0.8391, 0.9112, 0.2571], ["La", 0.6445, 0.5959, 0.8673], ["O", 0.6432, 0.826, 0.4023], ["O", 0.0456, 0.6176, 0.6796], ["La", 0.731, 0.1092, 0.2772], ["O", 0.6824, 0.2518, 0.1597], ["O", 0.8992, 0.1704, 0.1881], ["La", 0.0291, 0.0914, 0.3155], ["O", 0.3136, 0.4872, 0.0135], ["Al", 0.5439, 0.9355, 0.3746], ["La", 0.4063, 0.2279, 0.3829], ["O", 0.7752, 0.1477, 0.9604], ["O", 0.8433, 0.1495, 0.6688], ["O", 0.476, 0.4854, 0.5043], ["O", 0.7119, 0.9598, 0.7381], ["La", 0.6039, 0.2271, 0.9791], ["Al", 0.6016, 0.4092, 0.4822], ["O", 0.3464, 0.2429, 0.9128], ["O", 0.3392, 0.0322, 0.7768], ["O", 0.4553, 0.6424, 0.2462], ["O", 0.1547, 0.1594, 0.1665], ["Al", 0.9189, 0.4265, 0.8929], ["La", 0.5303, 0.9555, 0.8333], ["O", 0.9883, 0.7319, 0.1873], ["O", 0.8622, 0.3671, 0.0188], ["O", 0.32, 0.3728, 0.2918], ["La", 0.1887, 0.5413, 0.8574], ["Al", 0.8306, 0.5857, 0.4658], ["O", 0.8392, 0.6643, 0.594], ["Al", 0.9347, 0.8695, 0.1444], ["La", 0.2636, 0.9524, 0.2712], ["O", 0.834, 0.7345, 0.8105], ["O", 0.9443, 0.4891, 0.4932], ["O", 0.1712, 0.3877, 0.7301], ["Al", 0.6208, 0.3771, 0.212], ["O", 0.2468, 0.7185, 0.9054], ["O", 0.4027, 0.8997, 0.4117], ["O", 0.5015, 0.8909, 0.6299], ["O", 0.8711, 0.8841, 0.0081], ["O", 0.196, 0.4918, 0.5144], ["O", 0.7041, 0.5008, 0.2008], ["O", 0.9953, 0.1482, 0.9762], ["Al", 0.0962, 0.0772, 0.056], ["La", 0.8937, 0.5478, 0.1341], ["Al", 0.0676, 0.5628, 0.5344], ["La", 0.8378, 0.3666, 0.6229], ["O", 0.9547, 0.3211, 0.7985], ["O", 0.3586, 0.4992, 0.6994], ["O", 0.2453, 0.8824, 0.6054], ["O", 0.8357, 0.5054, 0.7868], ["O", 0.6401, 0.7975, 0.9101], ["O", 0.6266, 0.31, 0.5959], ["O", 0.7785, 0.6613, 0.0375], ["O", 0.0132, 0.5251, 0.9523], ["O", 0.0222, 0.2626, 0.5881], ["Al", 0.3822, 0.8397, 0.5521], ["Al", 0.452, 0.5855, 0.6158], ["Al", 0.4753, 0.008, 0.1328], ["La", 0.1981, 0.8825, 0.8166], ["O", 0.0892, 0.8873, 0.3568], ["O", 0.8121, 0.6786, 0.35], ["O", 0.8557, 0.1548, 0.4344], ["O", 0.5715, 0.6323, 0.6904], ["O", 0.5838, 0.3379, 0.352], ["O", 0.2241, 0.7174, 0.2509], ["Al", 0.0747, 0.2771, 0.7281], ["Al", 0.2632, 0.4115, 0.6162], ["O", 0.5682, 0.1527, 0.7769], ["O", 0.7242, 0.4874, 0.4897], ["Al", 0.9401, 0.1406, 0.5564], ["La", 0.2959, 0.2876, 0.1166], ["La", 0.8842, 0.0322, 0.838], ["La", 0.6622, 0.1028, 0.6055], ["O", 0.4015, 0.1216, 0.2028], ["O", 0.3794, 0.8928, 0.1174], ["O", 0.8378, 0.8842, 0.5047], ["O", 0.203, 0.0347, 0.9617]]}, "structure_after_r2scan": {"lattice_angstrom": [[11.986, 0.1, -0.086], [0.1, 11.804, -0.058], [-0.086, -0.058, 11.593]], "sites_fractional": [["O", 0.5398, 0.4216, 0.8891], ["Al", 0.09, 0.746, 0.3006], ["La", 0.6255, 0.6796, 0.2052], ["La", 0.3406, 0.7022, 0.086], ["Al", 0.2722, 0.1358, 0.8644], ["Al", 0.8747, 0.2164, 0.0454], ["O", 0.0517, 0.967, 0.1371], ["O", 0.501, 0.3737, 0.1149], ["O", 0.5165, 0.6111, 0.025], ["O", 0.1601, 0.168, 0.7669], ["O", 0.5301, 0.0495, 0.0053], ["O", 0.0657, 0.6754, 0.4314], ["La", 0.0357, 0.845, 0.5589], ["La", 0.6875, 0.7947, 0.6288], ["O", 0.244, 0.1066, 0.3967], ["La", 0.2299, 0.0854, 0.591], ["Al", 0.7983, 0.8261, 0.3766], ["La", 0.4638, 0.3145, 0.7351], ["Al", 0.897, 0.6307, 0.728], ["Al", 0.7842, 0.7832, 0.9439], ["O", 0.0343, 0.9162, 0.7544], ["O", 0.3794, 0.6876, 0.5366], ["O", 0.574, 0.0731, 0.4303], ["O", 0.5738, 0.9537, 0.2291], ["O", 0.3276, 0.2819, 0.5817], ["Al", 0.4623, 0.4733, 0.0104], ["La", 0.3281, 0.563, 0.3677], ["O", 0.0449, 0.0425, 0.529], ["O", 0.8439, 0.9127, 0.2619], ["La", 0.6444, 0.5938, 0.8687], ["O", 0.6508, 0.8312, 0.4066], ["O", 0.0368, 0.6185, 0.6754], ["La", 0.7292, 0.1049, 0.2762], ["O", 0.6823, 0.2497, 0.1593], ["O", 0.8937, 0.1642, 0.1873], ["La", 0.0272, 0.0957, 0.3147], ["O", 0.3152, 0.4896, 0.0118], ["Al", 0.5452, 0.9345, 0.3771], ["La", 0.407, 0.2255, 0.3847], ["O", 0.7725, 0.1536, 0.9546], ["O", 0.8493, 0.1503, 0.6741], ["O", 0.4789, 0.4814, 0.5072], ["O", 0.7125, 0.962, 0.7347], ["La", 0.5993, 0.225, 0.9778], ["Al", 0.6034, 0.4068, 0.481], ["O", 0.3547, 0.2476, 0.9113], ["O", 0.3404, 0.0325, 0.7794], ["O", 0.4562, 0.6405, 0.2511], ["O", 0.1454, 0.1722, 0.1678], ["Al", 0.9214, 0.4279, 0.8996], ["La", 0.531, 0.9571, 0.8272], ["O", 0.9889, 0.7358, 0.1866], ["O", 0.8663, 0.3684, 0.0249], ["O", 0.3203, 0.3703, 0.2903], ["La", 0.1827, 0.544, 0.8608], ["Al", 0.8257, 0.5795, 0.4605], ["O", 0.8209, 0.6443, 0.5979], ["Al", 0.9362, 0.8739, 0.145], ["La", 0.2651, 0.9517, 0.2725], ["O", 0.8378, 0.7393, 0.8092], ["O", 0.9434, 0.4887, 0.4855], ["O", 0.1666, 0.395, 0.7265], ["Al", 0.6192, 0.3745, 0.2122], ["O", 0.2468, 0.7198, 0.9054], ["O", 0.4069, 0.8973, 0.412], ["O", 0.5008, 0.8797, 0.6329], ["O", 0.8654, 0.8857, 0.0101], ["O", 0.1917, 0.4925, 0.5095], ["O", 0.6999, 0.4976, 0.2008], ["O", 0.9888, 0.1469, 0.9734], ["Al", 0.0942, 0.0851, 0.0556], ["La", 0.8906, 0.5526, 0.1402], ["Al", 0.0633, 0.562, 0.5292], ["La", 0.841, 0.3718, 0.6234], ["O", 0.9604, 0.3277, 0.7997], ["O", 0.3548, 0.5004, 0.6973], ["O", 0.2496, 0.8825, 0.6068], ["O", 0.8361, 0.5071, 0.7952], ["O", 0.6417, 0.7969, 0.9012], ["O", 0.6323, 0.314, 0.5999], ["O", 0.7754, 0.6642, 0.0387], ["O", 0.0144, 0.5252, 0.962], ["O", 0.0191, 0.2634, 0.5865], ["Al", 0.3826, 0.8356, 0.5519], ["Al", 0.4498, 0.584, 0.6174], ["Al", 0.4722, 0.0055, 0.1314], ["La", 0.2038, 0.8897, 0.8251], ["O", 0.0972, 0.8869, 0.3547], ["O", 0.809, 0.6754, 0.3449], ["O", 0.8516, 0.1491, 0.4371], ["O", 0.5684, 0.629, 0.6922], ["O", 0.5796, 0.3326, 0.3514], ["O", 0.2234, 0.7084, 0.2496], ["Al", 0.0762, 0.282, 0.7271], ["Al", 0.2592, 0.414, 0.6147], ["O", 0.5636, 0.1521, 0.771], ["O", 0.7267, 0.4765, 0.4745], ["Al", 0.9404, 0.1402, 0.5588], ["La", 0.2956, 0.2859, 0.1137], ["La", 0.8821, 0.026, 0.8397], ["La", 0.6707, 0.1093, 0.6061], ["O", 0.3988, 0.1201, 0.202], ["O", 0.3773, 0.8926, 0.1134], ["O", 0.8486, 0.8683, 0.5114], ["O", 0.2078, 0.0511, 0.9677]]}, "run_times": ["r²SCAN and HSE06 on the channel's crystal in our DFT code (4 atoms): 11 s on 16 vCPUs (Intel Xeon).", "melt, quench and vibrations of the glass with PET-MAD, 6 runs (105 atoms): 854 to 948 s each on 4 vCPUs (Intel Xeon).", "r²SCAN relaxation of the glass in our DFT code, 6 runs (105 atoms): 147 to 746 s each on 16 vCPUs (AMD EPYC, Intel Xeon).", "levels of the glass in our DFT code, once with HSE06 and twice with dielectric-dependent PBE0, 6 runs (105 atoms): 318 to 396 s each on 16 vCPUs (AMD EPYC, Intel Xeon).", "melt and quench of the insulator on the channel with PET-MAD, 10 runs (287 atoms): 740 to 1,982 s each on 16 vCPUs (AMD EPYC, Intel Xeon).", "r²SCAN relaxation of the stack in our DFT code, 10 runs (377 atoms): 359 to 1,280 s each on 16 vCPUs (AMD EPYC, Intel Xeon)."]}